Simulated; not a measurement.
{"formula": "Mg2MnRuAs2", "space_group": "Ibam", "property": "orbital make-up of the electronic states", "method": {"name": "r²SCAN, with Löwdin's projections of the states", "program": "our DFT code", "known_error": "In our tests on 61 crystals, our DFT code and VASP agreed within 0.05 eV on a centre and 1 point on a share nine times in ten, but another choice of orbitals often changes a share by 10 to 60% of itself, and typically moves a centre by 0.1 eV, or by 0.3 for an early metal's d and 0.7 for a metal's p."}, "notes": ["Our DFT code projects the states on free atoms' orbitals, made orthogonal by Löwdin's method, and our own script averages over energy, so counts and shares are approximate.", "A shell's centre is the mean energy of the middle 80% of its filled states, over all its element's atoms, and its marks are the means around their 10% and 90% points. Its count includes its share of the bonds, so a formally empty shell has one too.", "Energies are from the Fermi level, and states are counted down to −12 eV, or −17 for As 4s and As 4p. A shell may have gaps between its marks, so its centre is a mean and needn't be a level. Weight in a distant band can pull a mark far out, and the centre too.", "Densities of states are of both spins, and are converged to about 5%, except beside narrow peaks and in dips. Those at the Fermi level are averaged over about 0.1 eV, so beside a steep edge they take in its tail.", "The rest of the states lies in shells that aren't named, such as most elements' outer s, or in no orbital, as between the atoms. Most metals' empty p shells aren't projected on, so their neighbours' counts and shares take in part of that weight.", "The remaining notes are on the crystal's structure and ground state.", "r²SCAN can give a metal moments that are too large, or that the real one lacks, and can choose the wrong order."], "values": {"filled_shells": {"Mn 3d": {"electrons_per_atom": 5.7, "centre_eV": -3.01, "lower_mark_eV": -4.9, "upper_mark_eV": -1.0}, "Ru 4d": {"electrons_per_atom": 7.7, "centre_eV": -2.38, "lower_mark_eV": -5.1, "upper_mark_eV": -0.5}, "As 4s": {"electrons_per_atom": 1.7, "centre_eV": -12.13, "lower_mark_eV": -12.7, "upper_mark_eV": -8.2}, "As 4p": {"electrons_per_atom": 4.3, "centre_eV": -4.27, "lower_mark_eV": -6.3, "upper_mark_eV": -1.5}}, "states_at_the_fermi_level_per_eV_per_atom": 0.31, "mean_states_per_eV_per_atom_in_ranges_from_the_fermi_level": {"−1.5 to 0 eV": 0.56, "−0.3 to 0 eV": 0.46, "0 to 0.3 eV": 0.25, "0 to 1.5 eV": 0.42}, "shares_at_the_fermi_level_percent": {"Ru 4d": 46, "As 4p": 24, "Mn 3d": 11, "As 4s": 2, "the rest": 18}, "states_at_the_fermi_level_per_eV_per_atom_of_its_element": {"Mn 3d": 0.2, "Ru 4d": 0.87, "As 4s": 0.015, "As 4p": 0.22}}, "structure": {"cell": {"a": 5.553, "b": 12.536, "c": 5.856}, "sites": [["Mg", "8j", 0.237, 0.3386, 0], ["Mn", "4a", 0, 0, 0.25], ["Ru", "4b", 0.5, 0, 0.25], ["As", "8j", 0.2467, 0.1245, 0]], "relaxed_in": "r²SCAN", "starting_structure": "a calculated one from the Alexandria database"}, "ground_state": {"method": "r²SCAN", "program": "our DFT code", "energy_above_hull_meV_per_atom": 109, "magnetic_order": "antiferromagnetic"}, "notes_on_the_results": {"notes": ["Within 1.5 eV of the Fermi level the density of states, per eV and atom and averaged over about 0.1 eV, is highest (0.90) at the upper end of that range. Within 1.5 eV of the Fermi level it is lowest (0.24) at +0.10 eV."]}, "run_times": {"this_property": ["Our DFT code, r²SCAN single point with density of states (24 atoms, 7×7×7 k-mesh, 13×13×13 k-mesh for the density of states, spin-polarised): 12 min on 16 vCPUs (Intel Xeon)."]}}